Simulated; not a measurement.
{"formula": "LaRh2Ge2", "space_group": "I4/mmm", "property": "dilute substitutional solute", "of": {"solute": "As"}, "method": {"name": "r²SCAN supercell, relaxed in a fixed cell and corrected for its strain", "program": "dft", "known_error": "In pure non-magnetic metals, plain r²SCAN missed 22 measured heats of solution by 0.13 eV on average and up to 0.5, 32 changes of volume by 0.6 Å³ and up to 3.8, with transition metals' the worst, and 18 bindings with a vacancy by 0.07 eV and up to 0.2, and all three heats at saturation were 0.3 to 0.7 eV too high; no compound was checked."}, "notes": ["One atom of As took the place of one of Ge or Rh or La in a supercell of 50 atoms that repeats every 9.4 Å, and the atoms were relaxed in the fixed cell. Each of three unlike sites was calculated."], "caution": "Some of these results are doubtful; see the notes after them.", "values": {"replaces": "Ge", "heat_of_solution_from_its_element_eV": -1.23, "chemical_potential_of_the_replaced_atom_for_that_heat_from_its_element_eV": -1.11, "heat_of_solution_at_saturation_eV": 0.62, "change_of_volume_Å3_per_solute_atom": -0.7}, "structure": {"cell": {"a": 4.19, "c": 10.648}, "sites": [["La", "2a", 0, 0, 0], ["Rh", "4d", 0, 0.5, 0.25], ["Ge", "4e", 0, 0, 0.3714]], "relaxed_in": "r²SCAN", "starting_structure": "a calculated one from the Materials Project"}, "ground_state": {"method": "r²SCAN", "program": "dft", "energy_above_hull_meV_per_atom": 0, "magnetic_order": "none"}, "notes_on_the_results": {"notes": ["Its heat of solution on Ge is −1.23 eV, counted from black As (space group Cmce, not its usual form), so dissolving it gives off heat. That is for the growth of the host that favours the solute most, with a chemical potential, counted from the element at 0 K, of −1.11 eV for Ge, in equilibrium with solid LaRh₂Ge from OQMD. The heat would be 1.05 eV on Rh and 1.12 eV on La, in the growth that favours each. So those differences needn't be site preferences. The As prefers the site of Ge to that of Rh by 2.77 eV where the host is grown poorest in Ge, the site of Ge to that of Rh by 1.69 eV where it is poorest in Rh, and the site of Ge to that of La by 1.40 eV where it is poorest in La. At saturation the heat on Ge is 0.62 eV, with chemical potentials, counted from the elements at 0 K, of −1.07 eV for As and −0.33 eV for Ge, in equilibrium with solid LaAs from the Materials Project and solid LaRh₆Ge₄ from the Materials Project. The higher the heat at saturation, the less dissolves.", "With the As on Ge, relaxing moves the nearest atoms: 4 Rh by 0.01 Å inwards; 1 Ge by 0.05 Å outwards. The As ends 0.07 Å off the site, and as nearest neighbours has 4 Rh at 2.49 Å and 1 Ge at 2.72 Å. By the cell's stress and the host's bulk modulus, each atom of As would shrink the crystal by 0.7 Å³, or 4% of a mean atom's volume. This state has no moments, and no run started with one on the solute.", "On Rh the As would change the volume by +6.8 Å³, and has 4 Ge at 2.49 to 2.73 Å and 2 Rh at 2.60 Å. On La it would change the volume by −2.5 Å³, ends 0.93 Å off the site, and has 4 Rh at 2.64 Å and 5 Ge at 3.06 to 3.11 Å.", "No site between the atoms was calculated. Each cell was relaxed again after the As had been pushed 0.3 Å off its place, so that no symmetry could hold it. That lowered the cell's energy by 0.78 eV for the lone As on La, and the results above are for that form. A lower form may still have been missed. Zero-point motion and the entropy of vibrations are left out.", "The remaining notes are on the crystal's structure and ground state.", "Learned potentials relaxed some other structures of this formula and put them higher, and DFT didn't calculate them, so one may still be lower."]}, "run_times": {"this_property": ["Choice of a supercell: 3 s on 16 vCPUs (AMD EPYC).", "r²SCAN single point, 11 runs: from 23 s (5 atoms, 1,680 k-points) to 5.2 min (50 atoms, 168 k-points) on 16 vCPUs (AMD EPYC), summing to 24 min.", "r²SCAN relaxation in a fixed cell, 10 runs (50 atoms, 18 k-points): from 31 s (4 steps) to 2.4 min (9 steps) on 16 vCPUs (AMD EPYC), summing to 10 min.", "Together these used 9.2 vCPU-hours.", "Its runs, timed or not, include those on the perfect crystal, but not any shared ones behind its elements' energies and its competing phases."]}}